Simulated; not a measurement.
{"formula": "CaRhCuSi2", "space_group": "I-4m2", "property": "electric field gradients and quadrupole couplings", "method": {"name": "r²SCAN", "program": "dft", "known_error": "In our tests on 74 crystals, 83 quadrupole couplings of various elements lay typically 10% from the measured ones, and within 25% four times in five, though small ones can be far off."}, "notes": ["The gradients are for atoms at rest. Vzz is the tensor's principal value of largest size. A coupling is the size of eQVzz/h, for the isotope's tabulated quadrupole moment Q (Stone, IAEA, INDC(NDS)-0833, 2021)."], "caution": "Some of these results are doubtful; see the notes after them.", "values": {"sites": {"Ca": {"Vzz_1e21_V_per_m2": -0.46, "asymmetry": 0.0, "isotope": "43Ca", "quadrupole_coupling_size_MHz": 0.457, "highest_NQR_line_MHz": 0.098}, "Rh": {"Vzz_1e21_V_per_m2": -4.19, "asymmetry": 0.0}, "Cu": {"Vzz_1e21_V_per_m2": 1.77, "asymmetry": 0.0, "Vzz_axis": "along c", "isotope": "63Cu", "quadrupole_coupling_size_MHz": 9.44, "highest_NQR_line_MHz": 4.72}, "Si": {"Vzz_1e21_V_per_m2": -1.8, "asymmetry": 0.45}}}, "structure": {"cell": {"a": 4.057, "c": 9.932}, "sites": [["Ca", "2a", 0, 0, 0], ["Rh", "2c", 0, 0.5, 0.25], ["Cu", "2d", 0, 0.5, 0.75], ["Si", "4e", 0, 0, 0.3769]], "relaxed_in": "r²SCAN", "starting_structure": "a calculated one from the Alexandria database"}, "ground_state": {"method": "r²SCAN", "program": "dft", "energy_above_hull_meV_per_atom": 68, "magnetic_order": "none"}, "notes_on_the_results": {"notes": ["By Löwdin's projections, Cu's d orbitals hold 9.67 electrons, and dxy + dx²−y² − (dxz + dyz)/2 − dz² is 0.00, with z along the axis of Vzz. These counts move charge from anions to cations, so they compare only between sites with like neighbours, and to about 0.03 electron. A positive imbalance makes Vzz more positive, but uneven p orbitals, which aren't counted, often outweigh it.", "At Ca, Rh and Si, a coarser mesh of k-points may change the gradient by up to a quarter, or by 0.04 × 10²¹ V/m² where it is small."]}, "run_times": {"this_property": ["r²SCAN single point with electric field gradients, 2 runs (5 atoms): 22 s (2,304 k-points) and 37 s (4,800 k-points) on 4 vCPUs (AMD EPYC).", "r²SCAN single point (5 atoms, 1,125 k-points): 15 s on 4 vCPUs (AMD EPYC).", "Together these used 4.9 vCPU-minutes."]}}